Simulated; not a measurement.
{"formula": "AgPO4", "space_group": "C2/c", "property": "relaxed structure and formation energy", "method": {"name": "r²SCAN", "program": "dft", "known_error": "On oxides and halides in our tests, it missed measured formation enthalpies by 0.07 eV per atom and volumes by 1% on average. Its competing phases and elements may have used any of our builds. Put on one zero, their energies agreed within 0.13 meV per atom in nine of ten, but about one magnetic run in fifty ended in another state."}, "notes": ["A learned potential took the relaxation's first steps, and DFT finished it. No distortion of lower symmetry was looked for, except any that an order of spins or orbitals brings, so the crystal may be unstable against one.", "The hull is built from a list of measured and predicted phases of these elements, in the same method. Most of those were relaxed by a learned potential and then loosely by DFT, which in a few left the potential's cell as it was.", "In our tests the cohesive energies of 22 transition metals missed by 0.4 eV per atom on average, and a compound carries its elements' errors in proportion.", "A label such as O1 counts that element's sites, in the structure's order.", "The formation energy is relative to fcc Ag, black P (measured enthalpies usually start from red P or else from white P, which lies higher) and O₂ molecules.", "In our tests on oxides and fluorides of Cu or Ag that is beyond divalent, the gap in r²SCAN was typically 45 to 65% narrower than HSE06's, which may itself be too wide."], "caution": "Some of these results are doubtful; see the notes after them.", "values": {"formation_energy_eV_per_atom": -1.395, "energy_above_hull_meV_per_atom": 47, "cohesive_energy_eV_per_atom": 4.33, "band_gap_eV": 1.24, "gap_is_direct": true, "least_direct_gap_eV": 1.24, "density_g_per_cm3": 4.09, "volume_Å3_per_atom": 13.74, "magnetic_order": "none", "dimensions_of_bonding": 3, "is_polar": false, "nearest_neighbours_Å": {"P–O": 1.54, "Ag–O": 1.99}, "neighbours": {"Ag": "4 O (2 at 1.99 and 2 at 2.00 Å) [AgO₄ square]", "P": "4 O (2 at 1.54 and 2 at 1.55 Å)", "O1": "1 P at 1.55 Å and 1 Ag at 1.99 Å (P–O–Ag 117°)", "O2": "1 P at 1.54 Å and 1 Ag at 2.00 Å (P–O–Ag 126°)"}, "lowest_mixture_of_other_formulas": [{"formula": "Ag2P2O7", "space_group": "C2/c", "share_of_atoms": 0.917, "formation_energy_eV_per_atom": -1.571, "structure_is_by_analogy": true}, {"formula": "O2", "space_group": "C2/m", "share_of_atoms": 0.083, "formation_energy_eV_per_atom": -0.028, "structure_is_from": "the Materials Project"}], "energy_above_that_mixture_meV_per_atom": 47}, "structure": {"cell": {"a": 7.785, "b": 5.652, "c": 7.56, "beta": 97.63}, "sites": [["Ag", "4c", 0.25, 0.25, 0], ["P", "4e", 0, 0.0847, 0.25], ["O", "8f", 0.0176, 0.2373, 0.0835], ["O", "8f", 0.1692, 0.0601, 0.782]], "relaxed_in": "r²SCAN", "before_relaxation": {"source": "a calculated one from the Alexandria database", "space_group": "C2/c", "cell": {"a": 7.887, "b": 5.997, "c": 7.688, "beta": 98.47}, "sites": [["Ag", "4c", 0.25, 0.25, 0], ["P", "4e", 0, 0.0803, 0.25], ["O", "8f", 0.0188, 0.2261, 0.0858], ["O", "8f", 0.1696, 0.0556, 0.7856]]}}, "notes_on_the_results": {"notes": ["Through its 4 O, Ag shares corners with 4 P. Through its 4 O, P shares corners with 4 Ag.", "Learned potentials relaxed some other structures of this formula and put them higher, and DFT didn't calculate them, so one may still be lower.", "The relaxed crystal is itself among the listed phases, one built by analogy with a form of AuPO₄.", "No moments survive from a start with parallel spins.", "The band gap is direct, at the zone-boundary point k = (1, 0, 0). Here k is in the reciprocal axes of the conventional cell."]}, "run_times": {"relaxation_and_ground_state": ["The learned potential PET-MAD, first guess at the structure, which DFT may not use (12 atoms): 14 s on 4 vCPUs (Intel Xeon).", "r²SCAN single point, 2 runs (12 atoms): 10 s (63 k-points, spin-polarised) and 14 s (256 k-points) on 4 vCPUs (AMD EPYC).", "r²SCAN relaxation (12 atoms, 63 k-points, 7 steps): 12 s on 4 vCPUs (AMD EPYC).", "r²SCAN single point with band energies (12 atoms, 63 k-points, bands at 121 k-points): 11 s on 16 vCPUs (AMD EPYC).", "r²SCAN single point with band energies, 2 runs (12 atoms, 63 k-points): 8 s (bands at 15 k-points) and 9 s (bands at 25 k-points) on 4 vCPUs (AMD EPYC).", "Together these used 7.4 vCPU-minutes."]}}